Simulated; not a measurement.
{"formula": "Ru2CrGe", "space_group": "Fm-3m", "property": "band gap and magnetic moments under pressure", "method": {"name": "r²SCAN, from cells of slightly less and more volume with the shape and atoms relaxed, at 0 K", "program": "dft", "known_error": "In our tests of r²SCAN on nine mostly stiff crystals without moments, the gap's dE/d ln V was on average 1.0 eV from the measured one and its dE/dP 7 meV per GPa, though a soft crystal's error per GPa can be many times that, and those tests say nothing of a magnet's slopes."}, "notes": ["The remaining notes are on the crystal's structure and ground state.", "r²SCAN can choose the wrong magnetic order, or give one to a crystal that really has none."], "caution": "Some of these results are doubtful; see the notes after them.", "structure": {"cell": {"a": 5.964}, "sites": [["Ru", "8c", 0.25, 0.25, 0.25], ["Cr", "4a", 0, 0, 0], ["Ge", "4b", 0.5, 0.5, 0.5]], "relaxed_in": "r²SCAN", "starting_structure": "a calculated one from the Materials Project"}, "values": {"gap_slope_with_pressure_meV_per_GPa": 2.5, "gap_slope_with_log_volume_eV": -0.63, "least_direct_gap_slope_with_log_volume_eV": -0.85, "log_moment_slope_with_log_volume": 0.95, "hydrostatic_bulk_modulus_GPa": 252}, "ground_state": {"method": "r²SCAN", "program": "dft", "energy_above_hull_meV_per_atom": 0, "band_gap_eV": 0.13, "magnetic_order": "antiferromagnetic"}, "notes_on_the_results": {"notes": ["With 1% less and more volume (steps of 0.01 in ln V), and the shape and atoms relaxed, in the same magnetic order, the pressure changes by +2.58 and −2.46 GPa, which is a bulk modulus of 252 GPa.", "The r²SCAN gap changes by +6 meV when squeezed and by −7 meV when stretched, so dE/d ln V is −0.63 eV and dE/dP is 2.5 meV per GPa.", "The least direct gap changes by +8 meV when squeezed and by −9 meV when stretched, so its dE/d ln V is −0.85 eV and its dE/dP is 3.4 meV per GPa.", "The integral of the spin density's size, which is 0.69 μB per atom, changes by −0.94% when squeezed and by +0.96% when stretched, so d ln m/d ln V is 0.95.", "A slope of under 1 eV in the volume is within the method's error, so even its sign is unsure.", "The remaining notes are on the crystal's structure and ground state.", "Calculated moments can open a gap as narrow as this crystal's in one that is really a metal, as r²SCAN's do in TaSe₂, though a real gap may also be wider."]}, "run_times": {"this_property": ["r²SCAN relaxation in a fixed cell, 5 runs (16 atoms, 200 k-points, spin-polarised, 1 step): 13 to 25 s each on 16 vCPUs (AMD EPYC), summing to 84 s.", "r²SCAN single point with band energies, 3 runs (16 atoms, 200 k-points, bands at 71 k-points, spin-polarised): 18 to 19 s each on 16 vCPUs (AMD EPYC), summing to 56 s.", "Together these used 37 vCPU-minutes."]}}